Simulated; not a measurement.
{"formula": "SrMg10Ag2", "space_group": "Fmmm", "property": "orbital make-up of the electronic states", "method": {"name": "r²SCAN, with Löwdin's projections of the states", "program": "our DFT code", "known_error": "In our tests on 61 crystals, our DFT code and VASP agreed within 0.05 eV on a centre and 1 point on a share nine times in ten, but another choice of orbitals often changes a share by 10 to 60% of itself, and typically moves a centre by 0.1 eV, or by 0.3 for an early metal's d and 0.7 for a metal's p."}, "notes": ["Our DFT code projects the states on free atoms' orbitals, made orthogonal by Löwdin's method, and our own script averages over energy, so counts and shares are approximate.", "A shell's centre is the mean energy of the middle 80% of its filled states, over all its element's atoms, and its marks are the means around their 10% and 90% points. Its count includes its share of the bonds, so a formally empty shell has one too.", "Energies are from the Fermi level, and states are counted down to −12 eV. A shell may have gaps between its marks, so its centre is a mean and needn't be a level. Weight in a distant band can pull a mark far out, and the centre too.", "Densities of states are of both spins, and are converged to about 5%, except beside narrow peaks and in dips. Those at the Fermi level are averaged over about 0.1 eV, so beside a steep edge they take in its tail.", "The empty d shell of Sr is projected on for the shares, and not for the counts.", "The d shell of Sr is wide enough to take in part of the neighbours' states, so its weight at the Fermi level can be too high."], "caution": "Some of these results are doubtful; see the notes after them.", "structure": {"cell": {"a": 5.764, "b": 14.523, "c": 14.405}, "sites": [["Sr", "4a", 0, 0, 0], ["Mg", "8d", 0.25, 0, 0.25], ["Mg", "16m", 0, 0.1144, 0.3947], ["Mg", "16m", 0, 0.181, 0.1697], ["Ag", "8e", 0.25, 0.25, 0]], "relaxed_in": "r²SCAN", "starting_structure": "a calculated one from the Alexandria database"}, "values": {"filled_shells": {"Ag 4d": {"electrons_per_atom": 9.9, "centre_eV": -5.2, "lower_mark_eV": -5.8, "upper_mark_eV": -4.5}}, "states_at_the_fermi_level_per_eV_per_atom": 0.6, "mean_states_per_eV_per_atom_in_ranges_from_the_fermi_level": {"−1.5 to 0 eV": 0.42, "−0.3 to 0 eV": 0.49, "0 to 0.3 eV": 0.44, "0 to 1.5 eV": 0.35}, "shares_at_the_fermi_level_percent": {"Sr 4d": 23, "Ag 4d": 1, "the rest": 75}, "states_at_the_fermi_level_per_eV_per_atom_of_its_element": {"Sr 4d": 1.81, "Ag 4d": 0.051}}, "ground_state": {"method": "r²SCAN", "program": "our DFT code", "energy_above_hull_meV_per_atom": 23, "magnetic_order": "none"}, "notes_on_the_results": {"notes": ["Within 1.5 eV of the Fermi level the density of states, per eV and atom and averaged over about 0.1 eV, is highest (0.60) at the Fermi level. It stays above half of that from −2.48 to +1.03 eV, which reaches beyond those 1.5 eV. Within 1.5 eV of the Fermi level it is lowest (0.30) at +1.05 eV.", "The rest of the states lies in shells that aren't named, such as most elements' outer s, or in no orbital, as between the atoms. At the Fermi level it is so large that the named shells are a poor description. Most metals' empty p shells aren't projected on, so their neighbours' counts and shares take in part of that weight."]}, "run_times": {"this_property": ["Our DFT code, r²SCAN single point with density of states, 2 runs (13 atoms, 7×7×7 k-mesh, 13×13×13 k-mesh for the density of states): 50 to 51 s each on 16 vCPUs (AMD EPYC).", "Of these, the runs added for the analysis of the shells (methods run: r²SCAN) used 13 vCPU-minutes.", "Of these, the runs added for the analysis of the Fermi level (methods run: r²SCAN) used 14 vCPU-minutes.", "A calculation may also rest on runs that weren't added for it."]}}